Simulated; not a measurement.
{"formula": "Zr3Ni8Al", "space_group": "R3m", "property": "electric field gradients and quadrupole couplings", "method": {"name": "r²SCAN", "program": "our DFT code", "known_error": "In our tests on 74 crystals, none a known magnet or with a U, 83 quadrupole couplings lay typically 10% from the measured ones, but small ones can be far off, and in four salts with nearly degenerate d orbitals Fe's Mössbauer splittings were mostly 1.6 to 3 times too large."}, "notes": ["The gradients are for atoms at rest. Vzz is the tensor's principal value of largest size. A coupling is the size of eQVzz/h, for the isotope's tabulated quadrupole moment Q (Stone, IAEA, INDC(NDS)-0833, 2021). A site's number counts its element's sites in the structure's order.", "The gradient at Ni1, Ni2, Ni3 and Ni4 is less sure than the known error says. In our repeats of gradients over 0.3 × 10²¹ V/m² that passed our other checks, our DFT code's and VASP's sizes differed by over a quarter at 17 of 48 sites of Ni and 12 of 44 of Ir, against 4% of all others.", "The gradients are those of the magnetic state, whose order, uneven filling of the orbitals or slight distortion can give a site a gradient or an asymmetry that the structure's symmetry forbids. Where it makes a site's atoms differ, the largest is given. An NQR line leaves out the hyperfine field of that order, which would split it."], "caution": "The crystal's structure or ground state is in some doubt; see the notes after the results.", "structure": {"cell": {"a": 4.828, "c": 23.688}, "sites": [["Zr", "3a", 0, 0, 0], ["Zr", "3a", 0, 0, 0.127], ["Zr", "3a", 0, 0, 0.5138], ["Ni", "3a", 0, 0, 0.3173], ["Ni", "3a", 0, 0, 0.8179], ["Ni", "9b", 0.1664, 0.8336, 0.4012], ["Ni", "9b", 0.1683, 0.8317, 0.9016], ["Al", "3a", 0, 0, 0.6377]], "relaxed_in": "r²SCAN", "starting_structure": "a calculated one from the Alexandria database"}, "values": {"sites": {"Zr1": {"Vzz_1e21_V_per_m2": 0.28, "asymmetry": 0.0, "isotope": "91Zr", "quadrupole_coupling_size_MHz": 1.18, "highest_NQR_line_MHz": 0.355}, "Zr2": {"Vzz_1e21_V_per_m2": -0.42, "asymmetry": 0.0, "isotope": "91Zr", "quadrupole_coupling_size_MHz": 1.79, "highest_NQR_line_MHz": 0.538}, "Zr3": {"Vzz_1e21_V_per_m2": 1.44, "asymmetry": 0.0, "isotope": "91Zr", "quadrupole_coupling_size_MHz": 6.12, "highest_NQR_line_MHz": 1.84}, "Ni1": {"Vzz_1e21_V_per_m2": -3.99, "asymmetry": 0.0, "isotope": "61Ni", "quadrupole_coupling_size_MHz": 15.6, "highest_NQR_line_MHz": 7.82}, "Ni2": {"Vzz_1e21_V_per_m2": -3.48, "asymmetry": 0.0, "isotope": "61Ni", "quadrupole_coupling_size_MHz": 13.6, "highest_NQR_line_MHz": 6.82}, "Ni3": {"Vzz_1e21_V_per_m2": -3.05, "asymmetry": 0.38, "isotope": "61Ni", "quadrupole_coupling_size_MHz": 11.9, "highest_NQR_line_MHz": 6.11}, "Ni4": {"Vzz_1e21_V_per_m2": -4.51, "asymmetry": 0.16, "isotope": "61Ni", "quadrupole_coupling_size_MHz": 17.7, "highest_NQR_line_MHz": 8.87}, "Al": {"Vzz_1e21_V_per_m2": -0.09, "asymmetry": 0.0, "Vzz_axis": "along c (towards a neighbouring Zr)", "isotope": "27Al", "quadrupole_coupling_size_MHz": 0.331, "highest_NQR_line_MHz": 0.099}}}, "ground_state": {"method": "r²SCAN", "program": "our DFT code", "energy_above_hull_meV_per_atom": 57, "magnetic_order": "ferromagnetic", "kind_of_order_is_decided_in_this_method": false}, "notes_on_the_results": {"notes": ["By Löwdin's projections, Al's p orbital along the axis of Vzz holds 0.88 electrons, and the two across it 0.89 each on average. These counts move charge from anions to cations, so they compare only between sites with like neighbours, and to about 0.03 electron. In our tests an imbalance of under 0.2 electron followed the gradient poorly.", "At Zr1, Zr2, Zr3, Ni1, Ni2, Ni3 and Ni4, a coarser mesh of k-points may change the gradient by up to a quarter, or by 0.04 × 10²¹ V/m² where it is small.", "The remaining notes are on the crystal's structure and ground state.", "Learned potentials relaxed some other structures of this formula and put them higher, and DFT didn't calculate them, so one may still be lower.", "The magnetic order is undecided, since the lowest states are too close to rank with confidence. DFT often gives a metal weak moments that the real one lacks, so this one's may not be real."]}, "run_times": {"this_property": ["Our DFT code, r²SCAN single point with electric field gradients, 2 runs (12 atoms, spin-polarised): 38 s (500 k-points) and 2.5 min (1,323 k-points) on 16 vCPUs.", "Our DFT code, r²SCAN single point (12 atoms, 500 k-points, spin-polarised): 47 s on 16 vCPUs (AMD EPYC).", "Together these used 62 vCPU-minutes."]}}